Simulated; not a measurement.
{"formula": "Rb6MoP4", "space_group": "P6_3mc", "property": "electric field gradients and quadrupole couplings", "method": {"name": "r²SCAN+rVV10", "program": "dft", "known_error": "In our tests on 74 crystals, 83 quadrupole couplings of various elements lay typically 10% from the measured ones, and within 25% four times in five, though small ones can be far off."}, "notes": ["The gradients are for atoms at rest. Vzz is the tensor's principal value of largest size. A coupling is the size of eQVzz/h, for the isotope's tabulated quadrupole moment Q (Stone, IAEA, INDC(NDS)-0833, 2021). A site's number counts its element's sites in the structure's order."], "caution": "Some of these results are doubtful; see the notes after them.", "structure": {"cell": {"a": 10.326, "c": 8.26}, "sites": [["Rb", "6c", 0.1457, 0.8543, 0], ["Rb", "6c", 0.4666, 0.5334, 0.3121], ["Mo", "2b", "1/3", "2/3", 0.7065], ["P", "2b", "1/3", "2/3", 0.9853], ["P", "6c", 0.2098, 0.7902, 0.6179]], "relaxed_in": "r²SCAN+rVV10", "starting_structure": "a calculated one from the Alexandria database"}, "values": {"sites": {"Rb1": {"Vzz_1e21_V_per_m2": 3.75, "asymmetry": 0.31, "Vzz_axis": "at 37° to its shortest bond (to P)", "isotope": "87Rb", "quadrupole_coupling_size_MHz": 12.1, "highest_NQR_line_MHz": 6.15}, "Rb2": {"Vzz_1e21_V_per_m2": -7.17, "asymmetry": 0.06, "Vzz_axis": "at 38° to its shortest bond (to P)", "isotope": "87Rb", "quadrupole_coupling_size_MHz": 23.2, "highest_NQR_line_MHz": 11.6}, "Mo": {"Vzz_1e21_V_per_m2": 0.8, "asymmetry": 0.0, "isotope": "95Mo", "quadrupole_coupling_size_MHz": 0.426, "highest_NQR_line_MHz": 0.128}, "P1": {"Vzz_1e21_V_per_m2": -1.74, "asymmetry": 0.0}, "P2": {"Vzz_1e21_V_per_m2": -0.74, "asymmetry": 0.96}}}, "ground_state": {"method": "r²SCAN+rVV10", "program": "dft", "energy_above_hull_meV_per_atom": 0, "magnetic_order": "none"}, "notes_on_the_results": {"notes": ["Where the asymmetry is near 1, Vzz's sign and axis say little.", "The remaining notes are on the crystal's structure and ground state.", "At its size, the gap in r²SCAN+rVV10 is typically 20 to 40% too narrow, by our tests, and can be under half the real one."]}, "run_times": {"this_property": ["r²SCAN+rVV10 single point with electric field gradients (22 atoms, 80 k-points): 18 s on 16 vCPUs (AMD EPYC)."]}}